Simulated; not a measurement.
{"formula": "YScZr2Sb2", "space_group": "I4mm", "property": "a calculation that gave no result", "of": {"calculation": "magnetocrystalline anisotropy", "settings": {"functional": "r2SCAN", "self-consistent": false}}, "method": {"name": "magnetocrystalline anisotropy, for the crystal as relaxed in r²SCAN", "program": "dft"}, "caution": "The crystal's structure or ground state is in some doubt; see the notes after the results.", "structure": {"cell": {"a": 4.227, "c": 16.346}, "sites": [["Y", "2a", 0, 0, 0], ["Sc", "2a", 0, 0, 0.3509], ["Zr", "4b", 0, 0.5, 0.1796], ["Sb", "2a", 0, 0, 0.5422], ["Sb", "2a", 0, 0, 0.814]], "relaxed_in": "r²SCAN", "starting_structure": "a calculated one from the Open Quantum Materials Database"}, "ground_state": {"method": "r²SCAN", "program": "dft", "energy_above_hull_meV_per_atom": 25, "magnetic_order": "ferromagnetic"}, "notes_on_the_results": {"notes": ["The anisotropy is not settled, since the spins' response to spin–orbit coupling could not be solved.", "The remaining notes are on the crystal's structure and ground state.", "DFT often gives a metal weak moments that the real one lacks, so this one's may not be real."]}, "run_times": {"this_calculation": ["r²SCAN single point with force-theorem magnetic anisotropy, stopped by an error (6 atoms, 243 k-points, spin-polarised): 29 s on 16 vCPUs (AMD EPYC)."]}}